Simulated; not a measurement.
{"fragment": "N2H4", "formula": "H4N2", "covered_by": "Me-amd*, 4 in the cell, or 2.4 a nm²", "abbreviations": {"Me-amd": "N,N'-dimethylacetamidinate, C4H9N2"}, "face": "Ru(10-15)", "about": "Part of a network of reactions for the thermal atomic layer deposition of Ru on itself. The slab was cut from the crystal at rev-vdW-DF2's lattice (a = 2.711, c = 4.276 Å), and is 7.2 Å thick, with its lowest 50% of atoms held. It has narrow (0001) terraces, between steps of both close-packed sorts. In rev-vdW-DF2's tests of this slab with Cl, CO and an adatom, a finer k-mesh than the energies' moved an energy of adsorption by up to 0.01 eV (0.6%), a wider cell (where the site was the same) by 0.01 eV (0.6%), and more held layers by 0.13 eV (7.0%), where the percentages are of those energies' mean size.", "method": "Plane-wave PAW DFT in our DFT code. rev-vdW-DF2 made the structures and vibrations, from starts that learned potentials proposed, and r²SCAN+rVV10, optB88-vdW and RPBE are single points on those structures. optB88-vdW is close kin to rev-vdW-DF2, so their agreement shows little. RPBE has no dispersion, so it binds large fragments too weakly, to the slab and to each other. A star marks what is adsorbed. Energies are electronic, with no zero-point energy unless they say so. PET-MAD ran with D3 dispersion. The slab is Ru100, with its lowest 50 atoms held, in a cell of 1.69 nm² by 25 Å, with a dipole correction. Its k-mesh is 2×2 shifted for structures and 2×2 shifted for energies, which are extrapolated from a Gaussian smearing of 0.2 eV. Each energy had a search for lower electronic states. rev-vdW-DF2's also tested for a magnet, and the other methods have spin only where it found one. In a bond or a structure the slab's atoms are marked (s) and the layer's (l), and z is from the slab's highest atom under the layer alone. Atoms count as bonded within 1.22 times the sum of their covalent radii plus 0.1 Å, and hollows of different stacking aren't told apart. Wavenumbers are with the slab held still, so by the reduced mass the stretch of a bond to one of its atoms is too low, by up to about half where that atom is much the lighter. The layer is held still too, so the stretch of a heavy atom's bond to one of its light atoms can be several times too low. The layer's copies are spectators, and whatever the equation names is added to them. Every structure has that same count, which stay whole on the slab but are arranged anew, and its energy is taken against the layer alone, as its own search arranged it, which needn't be the lowest way. What is added can squeeze the spectators into the rest of a small cell, which can cost more than on a wide face at this coverage. Only a metal atom that is added, bare or in a complex, may bond to spectators, and not if one of its ligands is their like. Any other bond to one counts as another species, and so as another step. Whether such a layer would form, or last at a process's temperature, isn't tested here.", "the_layer_alone_in_rev-vdW-DF2": {"copies_by_their_bonds": {"N to 1 Ru (×2)": 4}}, "known_errors": ["Against 9 binding energies of H, O and small molecules on Ru, Rh and Ir, derived from measurements, the mean absolute error was 0.33 eV (29% of the mean size) in rev-vdW-DF2, 0.49 (43%) in r²SCAN+rVV10, 0.33 (29%) in optB88-vdW and 0.29 (25%) in RPBE. In rev-vdW-DF2, all of them were too strong. RPBE's error is mostly that of NH₃ and two alkanes, which it binds too weakly or not at all. In rev-vdW-DF2, 7 differences between them of over 0.2 eV (0.61 on average) were 25% off, and 100% had the right sign. So rev-vdW-DF2 missed our pass mark (0.2 eV and 25%, with differences under 50% off and 85% right in sign). Trends between faces are barely tested. No measured case had a halogen, a precursor or a large ligand, or was on Mo or a compound.", "That check is of clean faces. Among spectators only two values were checked, water's binding among O on Ru and CO's barrier to burning among O on Rh (with 0.44 of a layer, against the measured 0.5), and the mean absolute error was 0.18 eV (20% of the mean size) in rev-vdW-DF2, 0.33 (37%) in r²SCAN+rVV10, 0.18 (21%) in optB88-vdW and 0.27 (30%) in RPBE. These are too few for a pass.", "A lower arrangement may exist. A fragment that is no step's reactant has seldom had such a start.", "Of 161 random states and tops on covered faces, a search twice as long from another seed found one lower by over 0.1 eV for 29 (18%), by 1.12 eV at most, and only a higher one for 25. It found one for 1 of the 2 that had none.", "In 14 random cases with no spin in the narrower cells, VASP's r²SCAN+rVV10 gave the saddles' heights over their two ends within 0.008 eV of this program's on average (1.0% of their mean size), and 0.04 eV at worst."], "search": "The learned potential PET-MAD relaxed 66 starts, and then 48 changes to the lowest. Another learned potential relaxed the lowest again. DFT relaxed 4 of the proposed structures.", "reaction": "N2H4(g) → N2H4*", "its_energy_eV": {"covered": {"rev-vdW-DF2": -1.45, "r²SCAN+rVV10": -1.61, "optB88-vdW": -1.45, "RPBE": -0.28, "range": "1.33 eV, 111% of their mean size (0.16 eV without RPBE)", "signs": "agree"}, "clean": {"rev-vdW-DF2": -2.04, "r²SCAN+rVV10": -2.25, "optB88-vdW": -2.0, "RPBE": -1.19}}, "rise_from_the_clean_face_eV": {"rev-vdW-DF2": 0.59, "r²SCAN+rVV10": 0.63, "optB88-vdW": 0.55, "RPBE": 0.91, "range": "0.36 eV, 54% of their mean size (0.08 eV without RPBE)", "signs": "agree"}, "in_rev-vdW-DF2": {"bonded": "N to 1 Ru (×2)", "bonded_on_the_clean_face": "N to 1 Ru (×2)", "bonds_to_the_slab_Å": {"N1–Ru(s)": [2.18], "N4–Ru(s)": [2.18]}, "own_bonds_Å": {"N1–H2": 1.03, "N1–H3": 1.03, "N1–N4": 1.48, "N4–H5": 1.03, "N4–H6": 1.03}, "bader_charge_e": 0.18, "bader_charges_e": {"N1": -0.7, "H2": 0.41, "H3": 0.38, "N4": -0.7, "H5": 0.4, "H6": 0.38}, "work_function_eV": {"the_layer_alone": 2.95, "with_it": 2.71}, "wavenumbers_cm-1": "131 168 187 348 436 499 547 837 1022 1037 1095 1327 1508 1524 3208 3246 3328 3363", "to_the_nearest_spectators_Å": ["H2–C(l) 2.31", "H6–N(l) 2.34", "H5–H(l) 3.27"], "structure_Å": "N1 0.00 0.00 1.15; H2 0.63 0.80 1.32; H3 -0.70 -0.08 1.90; N4 0.79 -1.25 1.11; H5 1.79 -1.00 1.11; H6 0.55 -1.85 1.91; Ru(s) -0.95 0.17 -0.80; Ru(s) 0.34 -2.17 -0.81; C(l) 2.33 1.90 2.44; N(l) -0.53 -3.92 2.00; H(l) 4.01 -3.33 1.71"}, "notes": ["Some of the clean face's values are from a cell of another width."], "run_times": ["a search for a fragment's layers with the learned potential PET-MAD (220 atoms): 7,335 s on 16 vCPUs (AMD EPYC).", "anneals by molecular dynamics, and relaxations with a learned potential, and not DFT (160 atoms): 135 s on one shared H100.", "relaxations with a learned potential, and not DFT, 2 runs (160 to 166 atoms): 2 to 3 s each on one shared H100.", "rev-vdW-DF2 relaxation of a slab in our DFT code, 8 runs (160 to 166 atoms): 478 to 1,105 s each on 16 vCPUs (AMD EPYC).", "rev-vdW-DF2 single point on a slab in our DFT code, with a search for lower electronic states, 4 runs (160 to 166 atoms): 194 to 1,026 s each on 16 vCPUs (AMD EPYC, Intel Xeon).", "a search for a fragment's poses with the learned potential PET-MAD (106 atoms): 258 s on 16 vCPUs (AMD EPYC).", "a search for a fragment's poses among spectators with the learned potential PET-MAD (166 atoms): 1,204 s on 16 vCPUs (AMD EPYC).", "r²SCAN+rVV10 single point on a slab in our DFT code, with a search for lower electronic states, 2 runs (160 to 166 atoms): 316 to 496 s each on 16 vCPUs (AMD EPYC, Intel Xeon).", "optB88-vdW single point on a slab in our DFT code, with a search for lower electronic states, 2 runs (160 to 166 atoms): 80 to 91 s each on 16 vCPUs (AMD EPYC).", "RPBE single point on a slab in our DFT code, with a search for lower electronic states, 2 runs (160 to 166 atoms): 51 to 57 s each on 16 vCPUs (AMD EPYC).", "rev-vdW-DF2 force constants of an adsorbate by finite differences in our DFT code (166 atoms): 1,781 s on 16 vCPUs (AMD EPYC)."]}